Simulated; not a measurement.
{"formula": "Ba2TeSe2", "space_group": "I4/mmm", "property": "point defect", "of": {"defect": "interstitial H"}, "method": {"name": "DD-RSH-CAM supercell at one k-point, with the atoms held where r²SCAN+rVV10 left them after a search in PBEsol, and corrected for its size", "program": "VASP 6.6.1, with our DFT code for the band gap and the permittivities, and pydefect 0.10.1 for the correction"}, "notes": ["Charges from +1 to −1 were calculated, in a supercell of 50 atoms whose images lie 11.0 Å apart. There, at one mean-value k-point, away from Γ, VASP relaxed eleven defect structures with PBEsol, and then, with r²SCAN+rVV10, the best at each charge that the defect held. A relaxation stops, often at its first step in the second functional, once it is predicted to gain under 4 meV more in the first or 8 meV in the second, and that gain is counted. One that runs out of steps may have up to 50 meV left. The size correction (after Kumagai and Oba) uses a static permittivity of 12 to 27 by axis.", "VASP then ran DD-RSH-CAM on four of the defect's structures and on the perfect cell, with the atoms held. Those are the states that were stable in r²SCAN or might become so, and the hybrid hasn't tested any other charge. The valence-band top is the perfect cell's highest level, moved by r²SCAN's step from its k-point to the true top, and the gap of 2.3 eV is DD-RSH-CAM's by our DFT code. These values leave out spin–orbit coupling, which narrows the ground state's gap by 0.09 eV. DD-RSH-CAM's share of exact exchange falls from 100% at short range to 15% at long range, which is the inverse of the crystal's electronic permittivity, and is half way between at 0.4 Å.", "Only its likeliest places were calculated, so a lower one may have been missed. Only the nearest neighbours are listed, so longer bonds may be left out.", "The remaining notes are on the crystal's structure and ground state.", "The gap in r²SCAN+rVV10 is typically 20 to 30% too narrow, by our tests."], "caution": "Some of these results are doubtful; see the notes after them.", "structure": {"cell": {"a": 4.527, "c": 16.624}, "sites": [["Ba", "4e", 0, 0, 0.3676], ["Te", "2a", 0, 0, 0], ["Se", "4e", 0, 0, 0.1709]], "relaxed_in": "r²SCAN+rVV10", "starting_structure": "a calculated one from the Alexandria database"}, "values": {"host_band_gap_eV": 2.26, "stable_charges": [1, 0, -1], "transition_levels": [{"charges": "+1/0", "above_valence_band_eV": 1.53, "below_conduction_band_eV": 0.73}, {"charges": "0/-1", "above_valence_band_eV": 1.54, "below_conduction_band_eV": 0.72}]}, "ground_state": {"method": "r²SCAN+rVV10", "program": "our DFT code", "energy_above_hull_meV_per_atom": 30, "magnetic_order": "none"}, "notes_on_the_results": {"notes": ["As the Fermi level rises through the gap, the defect's charge goes from +1 to 0, then −1. (+1/0) lies 1.53 eV above the valence-band top and 0.73 eV below the conduction-band bottom. (0/−1) lies 1.54 eV above the valence-band top and 0.72 eV below the conduction-band bottom.", "Counting from the valence-band top, the study from r²SCAN+rVV10's energies, in HSE06's gap of 2.0 eV, has (+1/0) at 1.11 eV; (0/−1) unsettled at 1.46 eV. That puts (+1/0) 0.86 eV below HSE06's conduction-band bottom. That study's energy at a charge of 0 isn't plain r²SCAN's, whose self-interaction tends to spread a carrier. The trapped electron's energy is taken from its orbital, as calculated in the same structure without that carrier.", "At a charge of +1, it has 1 Se at 1.51 Å. At a charge of 0, with one unpaired electron and 80% of the atoms' spin on one Te and one Se, it has 1 Se at 1.54 Å. At a charge of −1, it has 2 Ba at 2.26 to 2.29 Å.", "With self-interaction taken out, the study in r²SCAN traps an electron 0.86 eV from the conduction-band bottom, at a charge of 0. Methods can differ by half an eV or more on such a carrier, even on one structure.", "The charge 0 is stable by only 0.01 eV, which is within this method's error, so it may not be stable at all."], "on_the_method": {"known_error": "This sort of defect wasn't checked systematically, but donors' levels deeper than 0.1 eV were 0.4 eV from measured ones on average, and anion vacancies' 0.2 eV."}}, "run_times": {"this_property": ["Our DFT code, r²SCAN DFPT permittivity and Born charges with their ground state (5 atoms, 100 k-points, 600-point k-mesh for the density and further k-points of its own for the field's response): 64 s on 4 vCPUs (AMD EPYC).", "Our DFT code, RPA@r²SCAN dielectric matrix at one q-point with its ground state (5 atoms, 9 k-points, 711 empty bands, 150 eV screening cutoff): 25 s on 16 vCPUs (Intel Xeon).", "Our DFT code, DD-RSH-CAM single point (5 atoms, 75 k-points): 57 s on 16 vCPUs (Intel Xeon).", "Our DFT code, DD-RSH-CAM's screened stand-in single point with band energies (5 atoms, 75 k-points, bands at 6 k-points): 35 s on 16 vCPUs (AMD EPYC).", "Our DFT code, r²SCAN single point, 2 runs (5 atoms): 6 s (75 k-points) and 6 s (243 k-points) on 4 vCPUs (AMD EPYC).", "Our DFT code, r²SCAN single point with band energies, 3 runs (5 atoms, 75 k-points): from 7 s (bands at 16 k-points) to 11 s (bands at 56 k-points) on 4 vCPUs (AMD EPYC), summing to 25 s.", "Our DFT code, HSE06 single point with band energies (5 atoms, 75 k-points, bands at 5 k-points): 60 s on 16 vCPUs (Intel Xeon).", "Our DFT code, r²SCAN single point with band energies (5 atoms, 147 k-points, bands at 4 k-points): 6 s on 4 vCPUs (Intel Xeon).", "Our DFT code, r²SCAN DFPT Γ-point phonons, permittivity and Born charges with their ground state (5 atoms, 100 k-points, 600-point k-mesh for the density and further k-points of its own for the field's response): 98 s on 4 vCPUs (Intel Xeon).", "pydefect, finite-size charge corrections, 33 runs: 2 to 7 s each on 4 vCPUs (AMD EPYC), summing to 1.8 min.", "Its runs, timed or not, include those on the perfect crystal, and the semilocal search for the defect's structures."]}}